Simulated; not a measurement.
{"material": "amorphous SiO₂/largely crystalline HfO₂ with an oxide layer of 75% P and 25% Sr", "family": "dipole layers between amorphous silica and largely crystalline hafnia", "design": {"dopant": "Sr", "codopant": "P", "share": 75}, "added_cations_1e14_per_cm2": {"P": 5.44, "Sr": 1.81}, "method": "Learned potentials made this structure. NEP89 quenched the two films, and PET-MAD relaxed them, and then, with every mass set to 25 u, melted the middle of the stack at 5000 K, held it at 3200 K for 4.5 ps, cooled it to 1400 K in 9 ps and then to 100 K, and relaxed it. r²SCAN at 500 eV (PAW, Γ point, dipole correction) then relaxed it for up to 12 steps, towards 0.12 eV/Å. Atoms tagged 0 stayed where the potentials put them, and those tagged 2 moved as one body. The undoped stacks' and crystalline oxides' values were calculated beforehand in the DFT code, with the same PAW files. A threshold shift is the vacuum step of a blank, which is the same stack with a layer of HfO₂, less this stack's. In trials with P alone, no chain of bonds joined the silica to the hafnia in 3 of 16 cells. The shift of such a cell is that of two separate faces with the oxide between them, and not of a bonded gate stack.", "check_against_measurements": "This method missed its check: for six elements, differences between mean shifts were 0.32 V off, where 0.25 was allowed and predicting no change gives 0.44. That supports a large change's direction, and not its size. The other quantities are unchecked. No measured shift was compared for P. Measured with Sr alone, in other stacks: the most negative of five caps of unknown dose (Kirsch et al., Applied Physics Letters, 2008), whose shifts were 0.25 to 0.6 V in size (Sivasubramani et al., VLSI Symposium 2007).", "limits": "There is no silicon channel, gate metal or fixed charge, and the layer was put at the interface by hand. The potentials have no explicit long-range electrostatics. PET-MAD's energies favour large dipoles more than r²SCAN's do, so it probably exaggerates differences between layers. The slab's free faces can set its gap. The melt's height is fixed by an assumed volume for each oxide, which the added thickness mostly repeats.", "note": "This is one small glass. Its step scatters from glass to glass by 0.6 to 1.2 V, depending on the layer, so only the mean of many is a prediction. A state's shares are as the DFT code divides it among the atoms, and another division would give other shares.", "zero_of_the_shifts": "The blank only adds HfO₂ to HfO₂, which should shift nothing, yet its vacuum step lies 0.26 ± 0.05 V from that of the stack with no layer, for an unknown cause. So the zero of these shifts is unsure by about that much, and those from the blank were mostly more negative than the measured ones.", "threshold_shift_of_all_cells_V": {"mean": -0.526, "standard_error": 0.096, "cells": 126, "mean_from_the_stack_with_no_layer": -0.262}, "r2SCAN": {"vacuum_step_hafnia_less_silica_eV": -1.45, "slab_gap_eV": 3.135, "highest_filled_state_shares": {"Si": 0.0, "O": 0.95, "Hf": 0.0, "P": 0.03, "Sr": 0.01}, "lowest_empty_state_shares": {"Si": 0.0, "O": 0.41, "Hf": 0.59, "P": 0.0, "Sr": 0.0}, "threshold_shift_V": -0.345, "largest_force_left_eV_per_angstrom": 0.325, "dopants": {"P": {"effective_coordination_number": 3.83, "oxygen_bond_angstrom": 1.534, "share_of_its_oxygens_on_Si": 0.1, "share_of_its_oxygens_on_Hf": 0.35}, "Sr": {"effective_coordination_number": 4.32, "oxygen_bond_angstrom": 2.482, "share_of_its_oxygens_on_Si": 0.1, "share_of_its_oxygens_on_Hf": 0.4}}, "Si_O_Si_bridges": 47, "oxygens_on_one_Si": 2, "O_O_bonds": 0}, "structure_from_the_learned_potentials": {"cell_angstrom": [10.5, 10.5, 30.0], "elements": "Si O O Si O O Si O O O O O O O O O O O Si Si O Si O O O O Si Si O O Si O O Si Si O Si O Si Si O O O O Si Si O O O O O O O Si Si O O O Si Si Si O O Si O O O Si O O O Si O O O O Hf O O O O Hf O O O O Hf O O O O O O Hf O Hf O O Hf O O O O Hf Hf Hf Hf Hf O Hf Hf Hf Hf O Hf Hf Hf O Hf O O O O Hf O Hf O O O O O O O O O O Hf O O Hf O Hf O O P P O O P O O O Sr O O O Sr O O O O O P P O O O O P", "tags": "0010011010001101100100001001101110110010011110000110110111001001011101011112112111121122221212222122122211212111212211221112211122121222112221121111111111111111111111111", "positions_angstrom": [[9.808, 4.388, 6.038], [6.827, 3.411, 7.832], [9.972, 6.705, 12.099], [0.954, 9.727, 6.485], [6.502, 7.398, 5.489], [4.915, 6.836, 9.885], [3.011, 4.526, 9.234], [2.878, 5.903, 8.394], [8.561, 7.562, 9.836], [0.759, 0.532, 5.5], [5.803, 4.938, 6.041], [9.678, 7.114, 7.493], [5.405, 6.151, 12.214], [4.245, 0.608, 11.452], [9.866, 4.404, 7.652], [3.04, 8.386, 9.174], [9.526, 1.275, 11.947], [4.779, 7.23, 7.326], [6.358, 0.833, 6.473], [8.689, 0.119, 11.158], [8.28, 4.0, 5.644], [10.03, 7.358, 5.93], [0.396, 3.266, 5.545], [7.738, 0.859, 7.372], [6.187, 4.433, 10.378], [0.888, 8.255, 5.804], [6.811, 3.658, 6.235], [9.735, 7.835, 10.953], [2.118, 9.841, 11.237], [4.859, 0.7, 7.189], [10.47, 4.047, 9.097], [3.04, 7.452, 11.65], [3.732, 3.091, 13.09], [3.263, 0.778, 7.624], [5.831, 3.388, 9.17], [3.331, 4.962, 10.79], [3.914, 7.117, 8.669], [10.159, 9.804, 7.507], [5.788, 1.13, 11.41], [6.037, 6.415, 6.684], [4.265, 3.652, 8.65], [10.436, 3.823, 12.218], [5.926, 1.996, 10.028], [1.588, 3.833, 9.059], [4.152, 6.303, 11.218], [0.844, 1.93, 6.35], [7.196, 6.24, 7.843], [6.655, 10.052, 5.492], [10.175, 5.834, 5.363], [1.633, 1.843, 11.341], [9.987, 5.232, 10.088], [2.39, 1.992, 6.913], [0.685, 7.955, 10.221], [2.75, 0.785, 10.802], [7.415, 8.677, 5.886], [9.282, 9.207, 11.671], [10.006, 2.723, 9.915], [3.037, 0.947, 9.222], [9.21, 0.554, 8.019], [8.287, 7.394, 8.261], [0.078, 2.399, 11.414], [6.299, 2.237, 5.628], [8.869, 8.301, 5.242], [2.185, 8.387, 10.548], [10.222, 1.77, 7.55], [8.057, 5.1, 11.98], [7.069, 0.142, 11.398], [6.488, 4.945, 11.9], [7.6, 8.695, 7.529], [8.976, 0.271, 9.576], [2.43, 9.941, 7.153], [9.646, 5.161, 11.704], [6.371, 5.366, 21.108], [4.539, 10.379, 19.246], [6.036, 7.806, 20.306], [6.302, 8.963, 24.747], [6.516, 4.15, 19.269], [0.998, 8.272, 19.278], [2.803, 8.966, 24.749], [4.81, 1.103, 16.743], [9.768, 7.922, 20.953], [9.822, 9.388, 19.466], [6.168, 2.605, 20.525], [4.548, 6.56, 22.744], [0.967, 5.51, 19.107], [2.354, 9.332, 17.265], [4.546, 2.562, 24.32], [9.8, 6.524, 24.705], [1.05, 9.285, 22.935], [2.8, 3.711, 24.758], [9.781, 5.426, 21.056], [6.297, 1.27, 24.691], [3.538, 3.21, 17.132], [2.8, 10.4, 23.215], [1.042, 1.315, 22.736], [6.302, 10.401, 23.218], [4.546, 1.31, 22.735], [1.011, 0.316, 19.228], [9.801, 10.404, 23.221], [9.802, 8.968, 24.753], [9.898, 2.709, 20.834], [4.551, 9.283, 22.929], [8.05, 1.314, 22.739], [4.552, 7.816, 24.325], [1.195, 1.754, 20.548], [8.15, 1.566, 20.602], [1.047, 2.562, 24.325], [2.646, 4.325, 18.778], [6.295, 3.711, 24.748], [1.046, 6.784, 20.63], [8.045, 6.825, 20.591], [9.826, 4.206, 19.293], [8.053, 7.817, 24.326], [8.144, 0.282, 19.008], [6.298, 5.151, 23.224], [2.799, 5.152, 23.231], [4.527, 6.45, 20.653], [8.192, 2.915, 19.048], [1.051, 7.819, 24.33], [9.798, 1.272, 24.696], [4.626, 4.999, 19.21], [2.764, 0.222, 21.11], [3.12, 7.874, 20.4], [9.8, 5.154, 23.232], [8.053, 6.563, 22.743], [2.625, 9.515, 19.291], [9.699, 0.151, 21.095], [6.419, 0.11, 21.047], [8.051, 4.037, 22.938], [8.054, 9.285, 22.933], [2.725, 5.381, 21.053], [2.8, 6.524, 24.702], [9.608, 4.231, 17.219], [2.796, 1.269, 24.686], [1.049, 4.038, 22.943], [6.303, 6.521, 24.696], [6.505, 9.485, 19.228], [0.04, 2.86, 15.424], [4.545, 4.034, 22.933], [8.048, 2.565, 24.325], [9.797, 3.714, 24.758], [4.571, 1.329, 20.663], [1.023, 3.035, 18.915], [1.046, 6.565, 22.748], [1.008, 8.984, 16.549], [4.858, 2.66, 16.66], [5.238, 2.936, 15.144], [1.114, 9.387, 15.112], [2.038, 6.288, 16.327], [2.953, 6.059, 17.526], [8.148, 8.259, 19.093], [6.14, 4.062, 13.226], [9.128, 1.496, 16.806], [6.052, 9.479, 17.254], [1.303, 4.902, 16.241], [6.016, 3.227, 17.453], [3.146, 8.817, 14.015], [0.898, 7.367, 16.677], [2.741, 6.73, 15.088], [7.118, 0.697, 15.766], [10.266, 9.544, 17.261], [5.897, 1.743, 12.942], [10.292, 4.302, 15.806], [5.855, 10.462, 16.08], [9.689, 5.242, 14.843], [8.036, 5.476, 19.109], [5.071, 9.854, 14.961], [3.138, 2.661, 20.167], [5.102, 2.956, 13.566]]}, "structure_after_r2SCAN": {"cell_angstrom": [10.5, 10.5, 30.0], "elements": "Si O O Si O O Si O O O O O O O O O O O Si Si O Si O O O O Si Si O O Si O O Si Si O Si O Si Si O O O O Si Si O O O O O O O Si Si O O O Si Si Si O O Si O O O Si O O O Si O O O O Hf O O O O Hf O O O O Hf O O O O O O Hf O Hf O O Hf O O O O Hf Hf Hf Hf Hf O Hf Hf Hf Hf O Hf Hf Hf O Hf O O O O Hf O Hf O O O O O O O O O O Hf O O Hf O Hf O O P P O O P O O O Sr O O O Sr O O O O O P P O O O O P", "tags": "0010011010001101100100001001101110110010011110000110110111001001011101011112112111121122221212222122122211212111212211221112211122121222112221121111111111111111111111111", "positions_angstrom": [[9.808, 4.388, 6.038], [6.827, 3.411, 7.832], [10.029, 6.711, 12.094], [0.954, 9.727, 6.485], [6.502, 7.398, 5.489], [4.907, 6.765, 9.872], [2.997, 4.509, 9.208], [2.878, 5.903, 8.394], [8.576, 7.561, 9.834], [0.759, 0.532, 5.5], [5.803, 4.938, 6.041], [9.678, 7.114, 7.493], [5.391, 6.1, 12.199], [4.26, 0.59, 11.423], [9.866, 4.404, 7.652], [3.072, 8.397, 9.174], [9.484, 1.28, 11.928], [4.779, 7.23, 7.326], [6.358, 0.833, 6.473], [8.696, 0.092, 11.139], [8.28, 4.0, 5.644], [10.03, 7.358, 5.93], [0.396, 3.266, 5.545], [7.738, 0.859, 7.372], [6.183, 4.381, 10.374], [0.888, 8.255, 5.804], [6.811, 3.658, 6.235], [9.764, 7.83, 10.944], [2.125, 9.828, 11.202], [4.859, 0.7, 7.189], [10.481, 4.04, 9.09], [3.051, 7.409, 11.606], [3.901, 3.076, 13.073], [3.263, 0.778, 7.624], [5.824, 3.368, 9.15], [3.298, 4.903, 10.777], [3.914, 7.117, 8.669], [10.159, 9.804, 7.507], [5.813, 1.06, 11.298], [6.037, 6.415, 6.684], [4.265, 3.652, 8.65], [10.468, 3.826, 12.164], [5.93, 1.939, 9.933], [1.59, 3.8, 9.002], [4.134, 6.226, 11.197], [0.844, 1.93, 6.35], [7.196, 6.24, 7.843], [6.655, 10.052, 5.492], [10.175, 5.834, 5.363], [1.623, 1.826, 11.315], [10.052, 5.248, 10.073], [2.39, 1.992, 6.913], [0.702, 7.944, 10.188], [2.749, 0.77, 10.794], [7.415, 8.677, 5.886], [9.321, 9.202, 11.664], [9.997, 2.724, 9.906], [3.048, 0.95, 9.216], [9.21, 0.554, 8.019], [8.287, 7.394, 8.261], [0.069, 2.383, 11.408], [6.299, 2.237, 5.628], [8.869, 8.301, 5.242], [2.195, 8.376, 10.537], [10.222, 1.77, 7.55], [8.085, 5.189, 11.866], [7.064, 0.036, 11.276], [6.53, 4.951, 11.858], [7.6, 8.695, 7.529], [9.008, 0.258, 9.567], [2.43, 9.941, 7.153], [9.691, 5.176, 11.689], [6.956, 4.77, 20.62], [5.124, 9.816, 18.708], [6.631, 7.222, 19.795], [6.898, 8.352, 24.253], [7.079, 3.546, 18.841], [1.598, 7.706, 18.813], [3.4, 8.354, 24.255], [5.304, 0.479, 16.015], [10.348, 7.331, 20.459], [10.404, 8.792, 18.971], [6.758, 2.016, 20.121], [5.144, 5.949, 22.25], [1.526, 4.951, 18.646], [2.902, 8.667, 16.708], [5.142, 1.951, 23.827], [10.396, 5.913, 24.212], [1.646, 8.673, 22.442], [3.396, 3.099, 24.264], [10.361, 4.836, 20.576], [6.894, 0.658, 24.198], [3.941, 2.34, 16.961], [3.396, 9.788, 22.721], [1.638, 0.703, 22.242], [6.898, 9.789, 22.725], [5.142, 0.698, 22.241], [1.611, -0.257, 18.682], [10.397, 9.793, 22.728], [10.398, 8.356, 24.259], [10.451, 2.114, 20.371], [5.147, 8.671, 22.436], [8.646, 0.702, 22.245], [5.148, 7.205, 23.831], [1.74, 1.116, 20.091], [8.728, 0.978, 20.118], [1.644, 1.951, 23.832], [3.202, 3.739, 18.457], [6.891, 3.1, 24.254], [1.62, 6.208, 20.151], [8.623, 6.236, 20.093], [10.393, 3.618, 18.825], [8.649, 7.205, 23.832], [8.747, -0.301, 18.527], [6.894, 4.539, 22.731], [3.395, 4.54, 22.737], [5.138, 5.887, 20.162], [8.756, 2.335, 18.573], [1.647, 7.207, 23.837], [10.394, 0.66, 24.202], [5.214, 4.474, 18.685], [3.353, -0.424, 20.603], [3.743, 7.28, 19.825], [10.396, 4.543, 22.738], [8.65, 5.951, 22.25], [3.213, 8.943, 18.753], [10.342, -0.426, 20.598], [7.003, -0.501, 20.54], [8.647, 3.425, 22.444], [8.65, 8.674, 22.439], [3.321, 4.784, 20.535], [3.396, 5.912, 24.208], [10.301, 3.61, 16.756], [3.392, 0.658, 24.192], [1.645, 3.426, 22.45], [6.899, 5.909, 24.202], [7.107, 8.917, 18.71], [0.141, 2.439, 14.64], [5.142, 3.422, 22.439], [8.644, 1.953, 23.832], [10.394, 3.102, 24.264], [5.151, 0.728, 20.177], [1.601, 2.457, 18.526], [1.642, 5.954, 22.254], [1.517, 8.306, 16.047], [5.269, 1.991, 16.364], [5.54, 2.753, 15.024], [1.562, 8.752, 14.622], [2.468, 5.583, 15.642], [3.298, 5.063, 16.808], [8.733, 7.672, 18.605], [6.307, 4.035, 13.181], [9.828, 0.922, 16.289], [6.714, 8.999, 16.725], [1.589, 4.413, 15.142], [6.432, 2.372, 17.245], [3.817, 8.409, 13.883], [1.42, 6.702, 16.172], [3.3, 6.194, 14.566], [7.748, 0.325, 15.324], [10.808, 8.877, 16.799], [6.045, 1.712, 12.79], [10.531, 3.837, 15.216], [6.556, 9.957, 15.524], [9.644, 4.844, 14.598], [8.602, 4.88, 18.629], [5.957, 9.268, 14.35], [3.694, 2.057, 19.828], [5.29, 2.903, 13.471]]}, "run_times": ["melt and quench of 2 cells with the learned potential PET-MAD, 64 runs (169 atoms): 3,320 to 8,867 s each on 4 vCPUs (AMD EPYC).", "r²SCAN relaxation, 127 runs (169 atoms): 142 to 1,340 s each on 16 vCPUs (AMD EPYC, Intel Xeon).", "HSE06 single point, 4 runs (169 atoms): 420 to 1,516 s each on 16 vCPUs (AMD EPYC, Intel Xeon)."]}